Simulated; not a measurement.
{"formula": "SrRuSi3", "space_group": "I4mm", "property": "orbital make-up of the electronic states", "method": {"name": "r²SCAN, with Löwdin's projections of the states", "program": "our DFT code", "known_error": "In our tests on 61 crystals, our DFT code and VASP agreed within 0.05 eV on a centre and 1 point on a share nine times in ten, but another choice of orbitals often changes a share by 10 to 60% of itself, and typically moves a centre by 0.1 eV, or by 0.3 for an early metal's d and 0.7 for a metal's p."}, "notes": ["Our DFT code projects the states on free atoms' orbitals, made orthogonal by Löwdin's method, and our own script averages over energy, so counts and shares are approximate.", "A shell's centre is the mean energy of the middle 80% of its filled states, over all its element's atoms, and its marks are the means around their 10% and 90% points. Its count includes its share of the bonds, so a formally empty shell has one too.", "Energies are from the Fermi level, and states are counted down to −12 eV, or −17 for Si 3p. A shell may have gaps between its marks, so its centre is a mean and needn't be a level. Weight in a distant band can pull a mark far out, and the centre too.", "Densities of states are of both spins, and are converged to about 5%, except beside narrow peaks and in dips. Those at the Fermi level are averaged over about 0.1 eV, so beside a steep edge they take in its tail.", "The rest of the states lies in shells that aren't named, such as most elements' outer s, or in no orbital, as between the atoms. Most metals' empty p shells aren't projected on, so their neighbours' counts and shares take in part of that weight.", "The empty d shell of Sr is projected on for the shares, and not for the counts.", "The d shell of Sr is wide enough to take in part of the neighbours' states, so its weight at the Fermi level can be too high."], "values": {"filled_shells": {"Ru 4d": {"electrons_per_atom": 7.7, "centre_eV": -2.48, "lower_mark_eV": -4.9, "upper_mark_eV": -0.8}, "Si 3p": {"electrons_per_atom": 2.8, "centre_eV": -3.36, "lower_mark_eV": -7.9, "upper_mark_eV": -0.7}}, "states_at_the_fermi_level_per_eV_per_atom": 0.41, "mean_states_per_eV_per_atom_in_ranges_from_the_fermi_level": {"−1.5 to 0 eV": 0.58, "−0.3 to 0 eV": 0.48, "0 to 0.3 eV": 0.47, "0 to 1.5 eV": 0.33}, "shares_at_the_fermi_level_percent": {"Si 3p": 38, "Ru 4d": 31, "Sr 4d": 15, "the rest": 15}, "states_at_the_fermi_level_per_eV_per_atom_of_its_element": {"Sr 4d": 0.31, "Ru 4d": 0.64, "Si 3p": 0.26}}, "structure": {"cell": {"a": 4.235, "c": 10.124}, "sites": [["Sr", "2a", 0, 0, 0], ["Ru", "2a", 0, 0, 0.3497], ["Si", "2a", 0, 0, 0.5904], ["Si", "4b", 0, 0.5, 0.2413]], "relaxed_in": "r²SCAN", "starting_structure": "a calculated one from the Alexandria database"}, "ground_state": {"method": "r²SCAN", "program": "our DFT code", "energy_above_hull_meV_per_atom": 105, "magnetic_order": "none"}, "notes_on_the_results": {"notes": ["Within 1.5 eV of the Fermi level the density of states, per eV and atom and averaged over about 0.1 eV, is highest (0.95) at −1.45 eV. It stays above half of that from −2.38 to −0.98 eV, which reaches beyond those 1.5 eV. Within 1.5 eV of the Fermi level it is lowest (0.26) at +1.15 eV."]}, "run_times": {"this_property": ["Our DFT code, r²SCAN single point with density of states, 2 runs (5 atoms, 9×9×9 k-mesh, 17×17×17 k-mesh for the density of states): 31 to 41 s each on 4 vCPUs (AMD EPYC).", "Of these, the runs added for the analysis of the shells (methods run: r²SCAN) used 2.7 vCPU-minutes.", "Of these, the runs added for the analysis of the Fermi level (methods run: r²SCAN) used 2.1 vCPU-minutes.", "A calculation may also rest on runs that weren't added for it."]}}